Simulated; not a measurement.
{"formula": "Sc4GaTe2Se", "space_group": "P2/m", "property": "orbital make-up of the electronic states", "method": {"name": "r²SCAN, with Löwdin's projections of the states", "program": "our DFT code", "known_error": "In our tests on 61 crystals, our DFT code and VASP agreed within 0.05 eV on a centre and 1 point on a share nine times in ten, but another choice of orbitals often changes a share by 10 to 60% of itself, and typically moves a centre by 0.1 eV, or by 0.3 for an early metal's d and 0.7 for a metal's p."}, "notes": ["Our DFT code projects the states on free atoms' orbitals, made orthogonal by Löwdin's method, and our own script averages over energy, so counts and shares are approximate.", "A shell's centre is the mean energy of the middle 80% of its filled states, over all its element's atoms, and its marks are the means around their 10% and 90% points. Its count includes its share of the bonds, so a formally empty shell has one too.", "Energies are from the Fermi level, and states are counted down to −17 eV. A shell may have gaps between its marks, so its centre is a mean and needn't be a level. Weight in a distant band can pull a mark far out, and the centre too.", "Densities of states are of both spins, and are converged to about 5%, except beside narrow peaks and in dips. Those at the Fermi level are averaged over about 0.1 eV, so beside a steep edge they take in its tail.", "The rest of the states lies in shells that aren't named, such as most elements' outer s, or in no orbital, as between the atoms. Most metals' empty p shells aren't projected on, so their neighbours' counts and shares take in part of that weight.", "The d shell of Sc is wide enough to take in part of the neighbours' states, so its weight in the filled states and at the Fermi level can be too high.", "These states are calculated without spin–orbit coupling, which would split Se 4p and Te 5p."], "structure": {"cell": {"a": 6.962, "b": 4.003, "c": 7.056, "beta": 108.97}, "sites": [["Sc", "2m", 0.2492, 0, 0.7814], ["Sc", "2n", 0.2313, 0.5, 0.2198], ["Ga", "1a", 0, 0, 0], ["Te", "1f", 0, 0.5, 0.5], ["Te", "1g", 0.5, 0, 0.5], ["Se", "1e", 0.5, 0.5, 0]], "relaxed_in": "r²SCAN", "starting_structure": "a calculated one from the Alexandria database"}, "values": {"filled_shells": {"Sc 3d": {"electrons_per_atom": 1.8, "centre_eV": -2.5, "lower_mark_eV": -6.9, "upper_mark_eV": -0.4}, "Ga 4s": {"electrons_per_atom": 1.3, "centre_eV": -6.32, "lower_mark_eV": -7.2, "upper_mark_eV": -4.5}, "Ga 4p": {"electrons_per_atom": 2.8, "centre_eV": -1.51, "lower_mark_eV": -4.6, "upper_mark_eV": -0.7}, "Te 5s": {"electrons_per_atom": 1.7, "centre_eV": -12.39, "lower_mark_eV": -12.9, "upper_mark_eV": -11.3}, "Te 5p": {"electrons_per_atom": 4.7, "centre_eV": -3.99, "lower_mark_eV": -5.6, "upper_mark_eV": -2.6}, "Se 4p": {"electrons_per_atom": 4.8, "centre_eV": -4.9, "lower_mark_eV": -5.9, "upper_mark_eV": -3.6}}, "states_at_the_fermi_level_per_eV_per_atom": 0.38, "mean_states_per_eV_per_atom_in_ranges_from_the_fermi_level": {"−1.5 to 0 eV": 0.47, "−0.3 to 0 eV": 0.32, "0 to 0.3 eV": 0.43, "0 to 1.5 eV": 0.88}, "shares_at_the_fermi_level_percent": {"Sc 3d": 82, "Ga 4p": 6, "Te 5p": 5, "Se 4p": 1, "the rest": 6}, "states_at_the_fermi_level_per_eV_per_atom_of_its_element": {"Sc 3d": 0.62, "Ga 4s": 0.002, "Ga 4p": 0.2, "Te 5s": 0.002, "Te 5p": 0.073, "Se 4p": 0.034}}, "ground_state": {"method": "r²SCAN", "program": "our DFT code", "energy_above_hull_meV_per_atom": 34, "magnetic_order": "none"}, "notes_on_the_results": {"notes": ["Within 1.5 eV of the Fermi level the density of states, per eV and atom and averaged over about 0.1 eV, is highest (1.96) at the upper end of that range. Within 1.5 eV of the Fermi level it is lowest (0.23) at −0.35 eV."]}, "run_times": {"this_property": ["Our DFT code, r²SCAN single point with density of states (8 atoms, 324 k-points, 1,600-point k-mesh for the density of states): 34 s on 16 vCPUs (AMD EPYC)."]}}